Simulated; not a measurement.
{"formula": "PbTiO3", "space_group": "P4mm", "property": "a dopant's or impurity's charge states, levels and formation energy", "of": {"defect": "W on Pb's site"}, "series": ["Guests on Pb's site in PbTiO3 (P4mm)", "W on Pb's site in different crystals"], "results": {"r²SCAN": {"method": {"name": "r²SCAN supercell at one k-point, searched from several starting structures in PBEsol, corrected for its size, and set against HSE06's band edges, with the energies of the states that are stable or nearly so from a larger supercell of 115 atoms", "program": "VASP 6.6.1 for the supercells and the alignment of the band edges, and our DFT code for the host's permittivities, gap in HSE06 and competing phases, with our own scripts for the search, the relaxations and the size correction", "known_error": "As it's run here, against 33 measured levels of 4d and 5d metals on a site (21 in Si or Ge), this method was 0.18 eV off on average, or 14% of the gap (35% at worst), and mostly too high, where guessing mid-gap is 26% off. Any that it didn't find in the gap (5) count as at its edge. That passed our mark. The tests of the method as it's run here weren't blind: the calculation, and our rules for which values count, were refined after results on those cases had been seen, though nothing was fitted to them. Formation energies were checked only for 8 interstitial 3d metals in Si, and were 0.43 eV (16%) from measured ones on average, and mostly too low.", "formation_energies": "They are VASP's, all lowered by 0.28 eV, which is our DFT code's difference from it on single points at a charge of +3, each with its own elements. That is because VASP's PAW files here are lighter. At a charge of +4 the shifted energy still lies about 0.16 eV above our DFT code's."}, "values": {"host_band_gap_in_HSE06_eV": 3.06, "stable_charges": [4, 3, 2, 1], "further_charges_may_be_stable": true, "transition_levels": [{"charges": "+4/+3", "above_valence_band_eV": 1.0, "below_conduction_band_eV": 2.06}, {"charges": "+3/+2", "above_valence_band_eV": 2.0, "below_conduction_band_eV": 1.05}, {"charges": "+2/+1", "above_valence_band_eV": null, "below_conduction_band_eV": null}], "formation_energy_with_fermi_level_at_valence_band_top_eV": {"+4": -3.32, "+3": -2.33, "+2": -0.32, "+1": null}, "formation_energy_with_fermi_level_in_mid_gap_eV": 2.26, "growth_for_these_energies": {"favours_the_defect": "most", "chemical_potentials_from_elements_at_0_K_eV": {"W": -1.73, "Pb": 0.0}, "in_equilibrium_with": ["elemental Pb", "solid PbWO₄ from the Materials Project", "solid PbTi₃O₇ from the Materials Project"]}, "unpaired_electrons": {"+4": 0, "+3": 1, "+2": 2}, "capture_of_a_carrier": {"charge_before": 2, "captures": "hole", "zero_phonon_line_eV": 2.0, "relaxation_energy_eV": 1.1, "mean_phonon_energy_meV": null, "huang_rhys_factor": null, "classical_barrier_to_nonradiative_capture_eV": null, "emission_peak_if_radiative_eV": 0.9, "emission_width_at_300_K_eV": null}}, "bader_charges": {"method": "Bader's partition of r²SCAN's density in our DFT code, on VASP's structures and spins, in units of e. They are usually much smaller than formal charges.", "by_the_cell's_charge": {"+4": {"guest": 3.16, "atom_that_it_replaces": 1.43, "nearest_neighbours": [{"element": "O", "count": 7, "mean_charge": -1.17, "in_the_perfect_crystal": -1.23}]}, "+3": {"guest": 2.86, "atom_that_it_replaces": 1.43, "nearest_neighbours": [{"element": "O", "count": 8, "mean_charge": -1.18, "in_the_perfect_crystal": -1.22}]}, "+2": {"guest": 2.41, "atom_that_it_replaces": 1.43, "nearest_neighbours": [{"element": "O", "count": 6, "mean_charge": -1.22, "in_the_perfect_crystal": -1.24}]}}}, "second_code": {"method": "Our DFT code repeated the stable states in r²SCAN as single points on VASP's structures and spins, with its own PAW files and its own energies of the elements. It then searched each for a lower electronic state, with the spin free and the atoms held. The structures, the band edges, any change in a larger supercell and any hydrogen-like estimate are taken from the first calculation, so those aren't checked.", "levels_above_valence_band": {"(+4/+3)": {"VASP_eV": 1.0, "dft_eV": 1.15, "difference_as_percent_of_the_gap": 5.1}, "(+3/+2)": {"VASP_eV": 2.0, "dft_eV": 2.07, "difference_as_percent_of_the_gap": 2.2}}, "formation_energy_from_the_elements_in_mid_gap": {"dft_eV": 0.52, "difference_as_percent": -34.4}, "search_by_charge": {"+4": "It found no state more than 0.05 eV lower.", "+3": "It found no state more than 0.05 eV lower.", "+2": "It found no state more than 0.05 eV lower."}}, "g0w0": {"method": "Our DFT code ran G₀W₀ from r²SCAN, without spin–orbit coupling, on the host's own cell, with a k-mesh of 4×4×3, and on the defect's closed shells, with the supercell's 60 sites and one k-point. A closed shell's quasiparticle gives the level with the atoms held, and our own code corrects that for the cell's size, taking its charge as a point. VASP's energy of the relaxation that follows is added where an electron leaves, and subtracted where one arrives. A level that takes several electrons at once is the mean of its steps. These levels weren't converged in the cell's size or checked against measurements, and a d or f level can depend strongly on the functional from which G₀W₀ starts.", "host's_gap_eV": 3.33, "levels": {"(+4/+3)": {"r²SCAN's_level_as_percent_of_HSE06's_gap": 33, "G₀W₀'s_level_above_its_valence_band_eV": 1.26, "as_percent_of_its_gap": 38, "steps": [{"from_charge": 4, "to_charge": 3, "G₀W₀'s_level_with_the_atoms_held_eV": 2.11, "r²SCAN's_relaxation_energy_eV": 0.88, "change_in_a_larger_supercell_eV": 0.03}]}}}}, "HSE06": {"method": {"name": "HSE06 supercell at one k-point, with the atoms relaxed from where r²SCAN left them after a search in PBEsol, and also from where the other hybrid did, and corrected for its size, with r²SCAN's changes of energy in a larger supercell of 115 atoms", "program": "Our DFT code, after the semilocal runs in VASP 6.6.1, with our own scripts for the search, the relaxations and the size correction", "known_error": "As it's run here, against 33 measured levels of 4d and 5d metals on a site (21 in Si or Ge), this method was 0.12 eV off on average, or 10% of the gap (32% at worst), and mostly too high, where guessing mid-gap is 26% off. Any that it didn't find in the gap (6) count as at its edge. That passed our mark. The tests of the method as it's run here weren't blind: the calculation, and our rules for which values count, were refined after results on those cases had been seen, though nothing was fitted to them."}, "values": {"host_band_gap_eV": 3.12, "stable_charges": null, "transition_levels": [{"charges": "+4/+3", "above_valence_band_eV": 1.07, "below_conduction_band_eV": 2.05}, {"charges": "+3/+2", "above_valence_band_eV": 1.95, "below_conduction_band_eV": 1.16}, {"charges": "+2/+1", "above_valence_band_eV": null, "below_conduction_band_eV": null}, {"charges": "+1/0", "above_valence_band_eV": null, "below_conduction_band_eV": null}], "capture_of_a_carrier": {"charge_before": 2, "captures": "hole", "zero_phonon_line_eV": 1.95, "relaxation_energy_eV": 1.04, "mean_phonon_energy_meV": null, "huang_rhys_factor": null, "classical_barrier_to_nonradiative_capture_eV": null, "emission_peak_if_radiative_eV": 0.91, "emission_width_at_300_K_eV": null}}}, "DD-RSH-CAM": {"method": {"name": "DD-RSH-CAM supercell at one k-point, with the atoms relaxed from where r²SCAN left them after a search in PBEsol, and also from where the other hybrid did, and corrected for its size, with r²SCAN's changes of energy in a larger supercell of 115 atoms", "program": "Our DFT code, after the semilocal runs in VASP 6.6.1, with our own scripts for the search, the relaxations and the size correction", "known_error": "As it's run here, against 31 measured levels of 4d and 5d metals on a site (21 in Si or Ge), this method was 0.17 eV off on average, or 13% of the gap (32% at worst), and mostly too high, where guessing mid-gap is 25% off. Any that it didn't find in the gap (6) count as at its edge. That passed our mark. It gave no value for 2 more. The tests of the method as it's run here weren't blind: the calculation, and our rules for which values count, were refined after results on those cases had been seen, though nothing was fitted to them."}, "values": {"host_band_gap_eV": 3.86, "stable_charges": null, "transition_levels": [{"charges": "+4/+3", "above_valence_band_eV": 1.29, "below_conduction_band_eV": 2.57}, {"charges": "+3/+2", "above_valence_band_eV": 1.96, "below_conduction_band_eV": 1.9}, {"charges": "+2/+1", "above_valence_band_eV": null, "below_conduction_band_eV": null}, {"charges": "+1/0", "above_valence_band_eV": null, "below_conduction_band_eV": null}], "capture_of_a_carrier": {"charge_before": 2, "captures": "hole", "zero_phonon_line_eV": 1.96, "relaxation_energy_eV": 1.04, "mean_phonon_energy_meV": null, "huang_rhys_factor": null, "classical_barrier_to_nonradiative_capture_eV": null, "emission_peak_if_radiative_eV": 0.92, "emission_width_at_300_K_eV": null}}}}, "formation_energy_from_the_elements_in_mid_gap": {"about": "The guest comes from its element at 0 K, and any atom that it replaces returns to its own, so no compound limits their chemical potentials. The Fermi level is in the middle of HSE06's gap, and each method has its own lowest charge there. The elements have r²SCAN's structures and magnetic orders in each method, but for weak moments and moves worth under 0.05 eV, and any change that r²SCAN found in a larger supercell is added in each. Unless it's noted otherwise, the r²SCAN and rev-vdW-DF2 values are VASP's, shifted by our DFT code's difference from it on single points in r²SCAN. The HSE06 value comes from the same code and supercells as its levels, with no dispersion forces. The rev-vdW-DF2 value comes from single points in VASP on r²SCAN's structures and spins, at each charge within 0.5 eV of the lowest in r²SCAN. HSE06's and rev-vdW-DF2's formation energies haven't been checked against measurements. The shift of VASP's values is 0.28 eV downwards.", "r²SCAN": {"program": "VASP, shifted towards our DFT code", "charge": 3, "energy_eV": 0.52}, "HSE06": {"no_value": "It isn't settled in this method."}, "rev-vdW-DF2": {"program": "VASP, shifted towards our DFT code", "charge": 3, "energy_eV": 0.71}, "agreement": {"on_the_sign": "they agree", "spread_eV": 0.19, "spread_as_percent_of_the_mean_size": 31}}, "explaining_quantities": {"about": "These are for the first supercell, and the charges that came out stable, except those whose energy is only an estimate. Each functional relaxes from the last one's structure, and stops once it's predicted to gain under 8 meV more (16 in r²SCAN, after its first step), so distances may be a few hundredths of an Å off its own minimum, or still the last one's. One k-point can split bonds that should be equal, by as much as 6% for a soft centre in a narrow gap, and so a splitting of that size doesn't show a real distortion. A guest's move off its site may be false too. Orbitals are Kohn–Sham ones at the supercell's one k-point, which misses the band edges, and count from that functional's own valence-band top with no correction for the cell's charge, so they aren't transition levels. The nearest atoms needn't all be bonded.", "host_band_edges_on_r²SCAN's_structure_with_the_mean_potentials_aligned": {"r²SCAN": {"valence_band_top_eV": 0.0, "conduction_band_bottom_eV": 2.14}, "HSE06": {"valence_band_top_eV": -0.37, "conduction_band_bottom_eV": 2.69}}, "host_static_permittivity_in_r²SCAN_principal_values": [16.8, 52.2, 52.2], "r²SCAN": {"moments_and_shares": "within VASP's atomic spheres", "nearest_atoms_of_the_replaced_atom_Å": {"O": [2.48, 2.49, 2.49, 2.49, 2.8, 2.8, 2.81, 2.81]}, "by_charge": {"+4": {"nearest_atoms_Å": {"O": [1.95, 1.97, 1.97, 1.97, 2.01, 2.01, 2.31, 3.08]}, "guest_off_its_site_Å": 0.44, "largest_move_of_a_host_atom_Å": 1.21, "the_cell's_moment_μB": 0, "highest_filled_orbital": {"eV": -0.65, "percent_on_the_guest": 0}, "lowest_empty_orbital": {"eV": 1.46, "percent_on_the_guest": 58}}, "+3": {"nearest_atoms_Å": {"O": [2.07, 2.08, 2.09, 2.09, 2.16, 2.17, 2.19, 2.19]}, "guest_off_its_site_Å": 0.25, "largest_move_of_a_host_atom_Å": 0.81, "the_cell's_moment_μB": 1, "moment_on_the_guest_μB": 0.87, "highest_filled_orbital": {"eV": 0.72, "percent_on_the_guest": 74}, "lowest_empty_orbital": {"eV": 2.01, "percent_on_the_guest": 2}}, "+2": {"nearest_atoms_Å": {"O": [1.98, 2.07, 2.07, 2.08, 2.17, 2.17], "Ti": [3.06, 3.08]}, "guest_off_its_site_Å": 0.57, "largest_move_of_a_host_atom_Å": 0.7, "the_cell's_moment_μB": 2, "moment_on_the_guest_μB": 1.64, "highest_filled_orbital": {"eV": 1.23, "percent_on_the_guest": 74}, "lowest_empty_orbital": {"eV": 2.09, "percent_on_the_guest": 1}}}}, "HSE06": {"moments_and_shares": "Hirshfeld's and Voronoi's, in our DFT code", "nearest_atoms_of_the_replaced_atom_Å": {"O": [2.46, 2.46, 2.46, 2.46, 2.82, 2.82, 2.82, 2.82]}, "by_charge": {"+4": {"is_settled": false, "nearest_atoms_Å": {"O": [1.95, 1.95, 1.96, 1.98, 1.98, 1.99, 2.41, 3.09]}, "guest_off_its_site_Å": 0.44, "largest_move_of_a_host_atom_Å": 1.22, "the_cell's_moment_μB": 0, "highest_filled_orbital": {"eV": -0.69, "percent_on_the_guest": 0}, "lowest_empty_orbital": {"eV": 2.29, "percent_on_the_guest": 44}}, "+3": {"is_settled": false, "nearest_atoms_Å": {"O": [2.04, 2.05, 2.06, 2.06, 2.19, 2.2, 2.21, 2.22]}, "guest_off_its_site_Å": 0.25, "largest_move_of_a_host_atom_Å": 0.81, "the_cell's_moment_μB": 1, "moment_on_the_guest_μB": 0.8, "highest_filled_orbital": {"eV": 0.51, "percent_on_the_guest": 59}, "lowest_empty_orbital": {"eV": 3.03, "percent_on_the_guest": 2}}, "+2": {"is_settled": false, "nearest_atoms_Å": {"O": [1.97, 2.05, 2.05, 2.05, 2.19, 2.2], "Ti": [3.06, 3.08]}, "guest_off_its_site_Å": 0.55, "largest_move_of_a_host_atom_Å": 0.7, "the_cell's_moment_μB": 2, "moment_on_the_guest_μB": 1.57, "highest_filled_orbital": {"eV": 1.11, "percent_on_the_guest": 64}, "lowest_empty_orbital": {"eV": 3.11, "percent_on_the_guest": 0}}}}, "DD-RSH-CAM": {"moments_and_shares": "Hirshfeld's and Voronoi's, in our DFT code", "nearest_atoms_of_the_replaced_atom_Å": {"O": [2.45, 2.45, 2.45, 2.45, 2.83, 2.83, 2.83, 2.83]}, "by_charge": {"+4": {"is_settled": false, "nearest_atoms_Å": {"O": [1.92, 1.93, 1.93, 1.94, 1.94, 1.94, 2.98, 3.01]}, "guest_off_its_site_Å": 0.49, "largest_move_of_a_host_atom_Å": 1.29, "the_cell's_moment_μB": 0, "highest_filled_orbital": {"eV": -0.68, "percent_on_the_guest": 0}, "lowest_empty_orbital": {"eV": 2.82, "percent_on_the_guest": 42}}, "+3": {"is_settled": false, "nearest_atoms_Å": {"O": [2.04, 2.05, 2.06, 2.06, 2.2, 2.21, 2.22, 2.24]}, "guest_off_its_site_Å": 0.24, "largest_move_of_a_host_atom_Å": 0.8, "the_cell's_moment_μB": 1, "moment_on_the_guest_μB": 0.83, "highest_filled_orbital": {"eV": 0.18, "percent_on_the_guest": 59}, "lowest_empty_orbital": {"eV": 3.68, "percent_on_the_guest": 22}}, "+2": {"is_settled": false, "nearest_atoms_Å": {"O": [1.96, 2.04, 2.04, 2.06, 2.2, 2.21], "Ti": [3.05, 3.07]}, "guest_off_its_site_Å": 0.54, "largest_move_of_a_host_atom_Å": 0.7, "the_cell's_moment_μB": 2, "moment_on_the_guest_μB": 1.6, "highest_filled_orbital": {"eV": 0.81, "percent_on_the_guest": 64}, "lowest_empty_orbital": {"eV": 3.84, "percent_on_the_guest": 0}}}}}, "structure": {"host": {"relaxed_in": "r²SCAN", "relaxed_by": "our DFT code", "cell": {"a": 3.842, "c": 4.483}, "sites": [["Pb", "1a", 0, 0, 0], ["Ti", "1b", 0.5, 0.5, 0.4515], ["O", "1b", 0.5, 0.5, 0.8398], ["O", "2c", 0.5, 0, 0.3487]], "starting_structure": "a measured one from the Crystallography Open Database"}, "defect_in_r²SCAN": {"supercell_vectors_Å": [[7.685, -3.842, 4.483], [3.842, 7.685, -4.483], [-3.842, 7.685, 4.483]], "the_16_nearest_atoms_from_the_guest_by_charge_Å": {"+4": [["O", 1.18, -0.96, -1.22], ["O", -0.96, 1.19, -1.23], ["O", 0.04, -1.66, 1.07], ["O", -1.67, 0.05, 1.05], ["O", 1.75, 0.07, 0.99], ["O", 0.06, 1.76, 0.98], ["O", -1.42, -1.42, -1.13], ["O", 2.04, 2.01, -1.12], ["Ti", -1.91, -1.89, 1.67], ["Ti", 2.02, 2.05, 1.55], ["Ti", -1.86, 2.12, 1.65], ["Ti", 2.11, -1.85, 1.71], ["Ti", 1.86, -1.56, -2.88], ["Ti", -1.57, 1.87, -2.88], ["Ti", -1.75, -1.73, -2.87], ["Pb", 0.06, -3.78, -0.46]], "+3": [["O", -1.72, 0.01, 1.15], ["O", 1.72, -0.02, 1.17], ["O", -0.01, 1.74, 1.15], ["O", -0.01, -1.74, 1.16], ["O", -1.34, -1.34, -1.05], ["O", 1.37, 1.35, -1.01], ["O", 1.37, -1.36, -1.02], ["O", -1.34, 1.38, -1.06], ["Ti", 1.92, 1.93, 1.76], ["Ti", -1.91, -1.95, 1.81], ["Ti", -1.92, 1.97, 1.79], ["Ti", 1.95, -1.93, 1.82], ["Ti", 1.82, -1.78, -2.71], ["Ti", 1.84, 1.8, -2.69], ["Ti", -1.8, -1.79, -2.73], ["Ti", -1.77, 1.83, -2.75]], "+2": [["O", -0.01, 1.62, 1.14], ["O", -0.02, -1.91, 0.8], ["O", -1.8, -0.2, 1.01], ["O", 1.79, -0.23, 1.03], ["O", 1.43, 1.17, -1.15], ["O", -1.39, 1.18, -1.18], ["Ti", 2.0, 1.7, 1.56], ["Ti", -2.01, 1.71, 1.59], ["O", 1.98, -2.18, -1.18], ["O", -1.97, -2.18, -1.2], ["Ti", 1.93, -2.21, 1.48], ["Ti", -1.92, -2.22, 1.48], ["Pb", -0.01, 3.66, -0.52], ["Ti", 1.84, 1.51, -2.87], ["Ti", -1.78, 1.53, -2.91], ["Pb", -3.83, -0.32, -0.55]]}}}, "notes": {"on all the methods": ["Charges from +4 to +2 were calculated, in a supercell of 60 atoms whose images lie 9.7 Å apart. There, at one mean-value k-point, away from Γ, VASP relaxed 56 defect structures with PBEsol, and then, with r²SCAN, the best at each charge that the defect held. A relaxation stops, often at its first step in the second functional, once it is predicted to gain under 4 meV more in the first or 8 meV in the second (16 after its first step), and that gain is counted. One that runs out of steps may have up to 50 meV left. The size correction (after Kumagai and Oba) uses a static permittivity of 17 to 52 by axis. Of the structures in PBEsol, 36 began from random distortions, at charges of +4, +3 and +2, and one of these came to no usable end. Where PBEsol left other forms near the best there, the lowest few were relaxed in r²SCAN too. Last, three in PBEsol began from the best structure of a nearby charge. That stage, with its finds carried to nearby charges, lowered the first supercell's own state by 0.45 eV at +4. Since the first supercell's size can decide between close structures, three more of them, at charges of +4 and +2, were relaxed in r²SCAN in a larger one too. So were two that came of relaxing a winner's structure at a nearby charge in the first supercell, at charges of +3 and +2. For the charge +4 such a structure lies 0.11 eV (4% of HSE06's gap) below the earlier choice there, and 0.27 eV above it in the first supercell. It takes that one's place in both cells. A structure that was replaced didn't go on to the hybrids, in which it could be the lower.", "Only the nearest neighbours are listed, so longer bonds may be left out.", "Every value leaves out spin–orbit coupling, which in r²SCAN narrows the host's gap by 0.02 eV (1%). It is strong in the 5d shell of W, so any level or spin that involves that shell is less sure.", "The host was relaxed with its symmetry kept. On a coarser k-mesh that both codes took, VASP's gap with the supercell's PAW files differs from our DFT code's in HSE06 by −0.065 eV (−2.1%), and in DD-RSH-CAM by −0.062 eV (−1.7%). The conduction-band bottom is set by our DFT code's gap, so depths below it from VASP's cells would change by as much against VASP's own.", "DD-RSH-CAM's share of exact exchange comes from the electronic permittivity in r²SCAN, and wasn't made self-consistent. Fitted to the screening in the random-phase approximation on r²SCAN's bands, its inverse range is 1.40 Å⁻¹.", "The search can still miss a lower structure. In 91 settled defects of a random sample, twelve further random starting structures at each charge that they held lowered the least energy at some Fermi level by over 0.1 eV in 11, in r²SCAN's first supercell. The median of those falls was 0.4 eV (17% of the gap), and the largest 1.9 eV. Counting unstable charges too, 27 of 424 states fell by over 0.1 eV. This record's values include no such further random structures.", "At a charge of +4, the stage with random starts replaced the search's earlier state, for a gain of under 0.5 eV. That earlier state may not have gone on to any larger supercell or hybrid, where it could be the lower. ", "To scale any error here, 0.1 eV is 3.3% of this crystal's gap in HSE06. The tests and other runs of ours that the methods' notes cite mostly used earlier builds of the programs."], "on r²SCAN": ["Aligned by the mean electrostatic potential, HSE06's valence-band top lies 0.37 eV below r²SCAN's, and its conduction-band bottom 0.55 eV above r²SCAN's, whose gap is 2.14 eV with the supercell's settings. Unless it is said below, a deep level stays put while those edges move, so its depth changes by that edge's shift.", "With r²SCAN, VASP also relaxed the states that are stable or nearly so in a larger supercell, of 115 atoms whose images lie 12.2 Å apart, and corrected them likewise. That changed their energies by −0.43 eV at +4, −0.40 eV at +3 and −0.24 eV at +2. The results include those changes, while the structures and the relaxation that follows a capture are the first cell's. Any other charge takes the change of the nearest one that was repeated, or of that one's earlier structure where the larger cell chose another. Counting from the valence-band top, and with the structures that the larger cell chose, the first cell alone gave (+4/+3) at 0.96 eV; (+3/+2) at 1.85 eV; (+2/+1) not settled; (+1/0) not settled. A still larger cell might move (+3/+2) and the formation energy by up to as much again, either way.", "The level (+2/+1) isn't given: a further electron may well be held like the one before it, but this method can't show how deeply. It isn't known whether the defect can turn negative.", "At a charge of +4, it has 7 O at 1.95 to 2.31 Å, where Pb had 8 O at 2.48 to 2.81 Å (of which 1 O is now 3.08 Å away), and lies 0.4 Å off the site, and 2 O atoms have moved 1.2 Å towards the defect's site. At a charge of +3, with one unpaired electron and 88% of the atoms' spin on one W, it has 8 O at 2.07 to 2.19 Å, where Pb had 8 O at 2.48 to 2.81 Å, and 4 O atoms have moved 0.8 Å towards the defect's site. At a charge of +2, with two unpaired electrons and 86% of the atoms' spin on one W, it has 6 O at 1.98 to 2.17 Å, where Pb had 8 O at 2.48 to 2.81 Å (of which 2 O are now 3.17 Å away), and lies 0.6 Å off the site, and 2 O atoms have moved 0.7 Å towards the defect's site.", "At a charge of +2 the defect can capture a hole from the valence-band top, which frees 2.00 eV. The atoms then move, by 8.8 amu^½ Å in mass-weighted distance, and give 1.10 eV to phonons, so the emission peaks at 0.90 eV. Of that relaxation, 0.32 eV is the correction for the cell's size, mostly for the ions' polarisation beyond it. The motion and its forces are only those within the cell. Any error in HSE06's gap passes into these energies. So this capture's relaxation probably includes a step from one well to another, which one pair of parabolas doesn't describe, and no phonon energy, Huang–Rhys factor, barrier or width is given. This isn't the light of a transition within W's own d or f shells, which wasn't calculated. In our tests of an earlier version of this method in GaN, emission peaks were 0.15 to 0.9 eV too low, or 4 to 26% of its gap.", "Where W has a partly filled d or f shell, its levels are less sure, since r²SCAN misplaces such a shell.", "Whether a charge more negative than +1 is stable isn't known, since that turns on an energy that this method can't give.", "These numbers aren't settled, and are only for information. With the Fermi level at the valence-band top, the formation energy came out at 2.69 eV or less at a charge of +1 and 5.74 eV or less at 0. A bound isn't a run's energy, but that of the next charge with a weakly bound carrier added.", "O₂ is taken as no richer than at 1000 K and 1 bar, and all else is at 0 K. With the Fermi level less than 0.83 eV above the valence-band top its energy is below zero, so it would form until it had pushed the Fermi level back.", "In such a compound of Pb and Ti, HSE06's gap may be too wide as well as too narrow, and the levels' depths err with it. The edges' error also passes into the formation energies of charged states, and of those with a shallow or localised carrier.", "The chemical potentials rest on energies at 0 K in r²SCAN, by our DFT code, of the elements, the host and any competing phases, each relaxed within its symmetry and searched for lower magnetic states in small cells. Those phases were picked from lists of known and predicted crystals by earlier calculations and learned potentials' estimates, so one may have been missed. Unmeasured cells that seem to be only the host with a little of the guest weren't counted."], "on HSE06": ["Our DFT code then relaxed the perfect cell and four of the defect's structures in HSE06, on the same lattice. The perfect cell's atoms moved by up to 0.04 Å, which gained 0.22 eV, and the defect's structures were given the same moves beforehand. The valence-band top and the gap of 3.12 eV are HSE06's by our DFT code for the crystal's own cell, whose atoms were relaxed likewise, but on a k-mesh and with its symmetry kept. That widened the gap by 0.06 eV.", "At each structure's end our DFT code searched for a lower electronic state, with the net spin free. The atoms were held in that search, so it can miss a state that is lower only once they have moved. For the states that count it found none more than 0.03 eV lower.", "At a charge of +4 the defect was also relaxed from the structure and spin that it has in DD-RSH-CAM, which gave no clearly lower state that it holds tightly.", "With r²SCAN, VASP also relaxed the states that are stable or nearly so in a larger supercell, of 115 atoms whose images lie 12.2 Å apart, and corrected them likewise. That changed their energies by −0.43 eV at +4, −0.40 eV at +3 and −0.24 eV at +2. HSE06 wasn't run in that cell, and its energies at those charges are given the same changes. A still larger cell might move a level by up to as much again, either way. Any other charge takes the change of the nearest one that was repeated, or of that one's earlier structure where the larger cell chose another.", "As the Fermi level rises through the gap, the defect's charge seems to go from +4 to +3, then +2, then +1, then 0. (+4/+3) lies 1.07 eV above the valence-band top and 2.05 eV below the conduction-band bottom. (+3/+2) lies 1.95 eV above the valence-band top and 1.16 eV below the conduction-band bottom. (+2/+1) isn't settled: at a charge of +1, a further electron may well be held like the one before it, but this method can't show by how much. (+1/0) isn't settled: at a charge of +1, a further electron may well be held like the one before it, but this method can't show by how much. It isn't known whether the defect can turn negative.", "Counting from the valence-band top, the study from r²SCAN's energies, in HSE06's gap of 3.06 eV on r²SCAN's structure, has (+4/+3) at 1.00 eV; (+3/+2) at 2.00 eV; (+2/+1) not settled; (+1/0) not settled. Not all of that study's levels are settled.", "At a charge of +4, it has 7 O at 1.95 to 2.41 Å, where Pb had 8 O at 2.45 to 2.83 Å (of which 1 O is now 3.09 Å away), and lies 0.4 Å off the site, and 2 O atoms have moved 1.2 Å towards the defect's site. At a charge of +3, with one unpaired electron and 81% of the atoms' spin on one W, it has 8 O at 2.04 to 2.22 Å, where Pb had 8 O at 2.45 to 2.83 Å, and lies 0.3 Å off the site, and 4 O atoms have moved 0.8 Å towards the defect's site. At a charge of +2, with two unpaired electrons and 78% of the atoms' spin on one W, it has 6 O at 1.97 to 2.20 Å, where Pb had 8 O at 2.45 to 2.83 Å (of which 2 O are now 3.18 Å away), and lies 0.6 Å off the site, and 2 O atoms have moved 0.7 Å towards the defect's site.", "The defect's own relaxation in HSE06 gained 0.09 eV at +4, 0.03 eV at +3 and 0.03 eV at +2.", "At a charge of +2 the defect can capture a hole from the valence-band top, which frees 1.95 eV. The atoms then move, by 8.5 amu^½ Å in mass-weighted distance, and give 1.04 eV to phonons, so the emission peaks at 0.91 eV. Of that relaxation, 0.35 eV is the correction for the cell's size, mostly for the ions' polarisation beyond it. The motion and its forces are only those within the cell. Any error in HSE06's gap passes into these energies. So this capture's relaxation probably includes a step from one well to another, which one pair of parabolas doesn't describe, and no phonon energy, Huang–Rhys factor, barrier or width is given. This isn't the light of a transition within W's own d or f shells, which wasn't calculated. This hybrid's light, as it's calculated here, wasn't checked against measurement.", "Where W has a partly filled d or f shell, its levels are less sure, since its starting structures and spins come from semilocal functionals, and a hybrid too can misplace such a shell.", "In such a compound of Pb and Ti, HSE06's gap may be too wide as well as too narrow, and the levels' depths err with it."], "on DD-RSH-CAM": ["Our DFT code then relaxed the perfect cell and four of the defect's structures in DD-RSH-CAM, on the same lattice. The perfect cell's atoms moved by up to 0.05 Å, which gained 0.43 eV, and the defect's structures were given the same moves beforehand. The valence-band top and the gap of 3.86 eV are DD-RSH-CAM's by our DFT code for the crystal's own cell, whose atoms were relaxed likewise, but on a k-mesh and with its symmetry kept. That widened the gap by 0.10 eV. DD-RSH-CAM's share of exact exchange falls from 100% at short range to 17% at long range, which is the inverse of the crystal's electronic permittivity, and is half way between at 0.3 Å. Where a band edge is made of d levels whose shell isn't full, DD-RSH-CAM's gap can be far too wide: by 1 to 3 eV in the monoxides from MnO to NiO (Liu et al., 2020, J. Phys.: Condens. Matter 32, 015502). In our tests it is 0.7 eV too wide in TiO₂, whose shell is empty, and in LiCoO₂, whose cobalt has no moment, it is 6.5 eV where HSE06 gives 4.2.", "At each structure's end our DFT code searched for a lower electronic state, with the net spin free. The atoms were held in that search, so it can miss a state that is lower only once they have moved. For the states that count it found none more than 0.03 eV lower.", "At a charge of +4 the defect was also relaxed from the structure and spin that it has in HSE06, which gave no clearly lower state that it holds tightly.", "With r²SCAN, VASP also relaxed the states that are stable or nearly so in a larger supercell, of 115 atoms whose images lie 12.2 Å apart, and corrected them likewise. That changed their energies by −0.43 eV at +4, −0.40 eV at +3 and −0.24 eV at +2. DD-RSH-CAM wasn't run in that cell, and its energies at those charges are given the same changes. A still larger cell might move a level by up to as much again, either way. Any other charge takes the change of the nearest one that was repeated, or of that one's earlier structure where the larger cell chose another.", "As the Fermi level rises through the gap, the defect's charge seems to go from +4 to +3, then +2, then +1, then 0. (+4/+3) lies 1.29 eV above the valence-band top and 2.57 eV below the conduction-band bottom. (+3/+2) lies 1.96 eV above the valence-band top and 1.90 eV below the conduction-band bottom. (+2/+1) isn't settled: at a charge of +1, a further electron may well be held like the one before it, but this method can't show by how much. (+1/0) isn't settled: at a charge of +1, a further electron may well be held like the one before it, but this method can't show by how much. It isn't known whether the defect can turn negative.", "Counting from the valence-band top, the study from r²SCAN's energies, in HSE06's gap of 3.1 eV, has (+4/+3) at 1.00 eV; (+3/+2) at 2.00 eV; (+2/+1) not settled; (+1/0) not settled. That puts (+4/+3) 2.06 eV and (+3/+2) 1.05 eV below HSE06's conduction-band bottom. Not all of that study's levels are settled.", "At a charge of +4, it has 8 O at 1.92 to 3.01 Å, where Pb had 8 O at 2.44 to 2.84 Å, and lies 0.5 Å off the site, and 2 O atoms have moved 1.3 Å towards the defect's site. At a charge of +3, with one unpaired electron and 83% of the atoms' spin on one W, it has 8 O at 2.04 to 2.24 Å, where Pb had 8 O at 2.44 to 2.84 Å, and 4 O atoms have moved 0.8 Å towards the defect's site. At a charge of +2, with two unpaired electrons and 80% of the atoms' spin on one W, it has 6 O at 1.96 to 2.21 Å, where Pb had 8 O at 2.44 to 2.84 Å (of which 2 O are now 3.18 Å away), and lies 0.5 Å off the site.", "The defect's own relaxation in DD-RSH-CAM gained 0.28 eV at +4, 0.07 eV at +3 and 0.05 eV at +2.", "At a charge of +2 the defect can capture a hole from the valence-band top, which frees 1.96 eV. The atoms then move, by 8.5 amu^½ Å in mass-weighted distance, and give 1.04 eV to phonons, so the emission peaks at 0.92 eV. Of that relaxation, 0.35 eV is the correction for the cell's size, mostly for the ions' polarisation beyond it. The motion and its forces are only those within the cell. Any error in DD-RSH-CAM's gap passes into these energies. So this capture's relaxation probably includes a step from one well to another, which one pair of parabolas doesn't describe, and no phonon energy, Huang–Rhys factor, barrier or width is given. This isn't the light of a transition within W's own d or f shells, which wasn't calculated. This hybrid's light, as it's calculated here, wasn't checked against measurement.", "Where W has a partly filled d or f shell, its levels are less sure, since its starting structures and spins come from semilocal functionals, and a hybrid too can misplace such a shell."]}, "run_times": ["HSE06 single point, with a search for lower states, in our DFT code, 2 runs (60 atoms): 396 to 634 s each on 8 vCPUs (AMD EPYC, Intel Xeon).", "HSE06 relaxation, with a search for lower states, in our DFT code, 5 runs (60 atoms): 192 to 1,239 s each on 8 vCPUs (AMD EPYC, Intel Xeon).", "HSE06 band edges of the host in our DFT code (5 atoms): 8 s on 16 vCPUs (AMD EPYC).", "HSE06 relaxation of the host's own cell in our DFT code (5 atoms): 46 s on 8 vCPUs (Intel Xeon).", "HSE06 band edges of the host in our DFT code (5 atoms): 23 s on 8 vCPUs (Intel Xeon).", "DD-RSH-CAM single point, with a search for lower states, in our DFT code, 2 runs (60 atoms): 433 to 850 s each on 8 vCPUs (AMD EPYC).", "DD-RSH-CAM relaxation, with a search for lower states, in our DFT code, 6 runs (60 atoms): 430 to 4,308 s each on 8 vCPUs (AMD EPYC, Intel Xeon).", "DD-RSH-CAM band edges of the host in our DFT code (5 atoms): 13 s on 16 vCPUs (AMD EPYC).", "DD-RSH-CAM relaxation of the host's own cell in our DFT code (5 atoms): 74 s on 8 vCPUs (Intel Xeon).", "DD-RSH-CAM band edges of the host in our DFT code (5 atoms): 29 s on 8 vCPUs (AMD EPYC).", "HSE06 single point of a reference in our DFT code, 2 runs (1 atoms): 18 to 19 s each on 8 vCPUs (AMD EPYC).", "r²SCAN single point, with a search for lower states, in our DFT code, 4 runs (60 atoms): 48 to 94 s each on 8 vCPUs (Intel Xeon).", "r²SCAN single point of a reference in our DFT code, 2 runs (1 atoms): 4 s each on 8 vCPUs (AMD EPYC).", "G₀W₀ of the host in our DFT code (5 atoms): 7 s on 16 vCPUs (AMD EPYC).", "G₀W₀ of a doped supercell in our DFT code (60 atoms): 70 s on 16 vCPUs (Intel Xeon)."]}